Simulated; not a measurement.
{"formula": "Y2AuGa3", "space_group": "Cm", "property": "orbital make-up of the electronic states", "method": {"name": "r²SCAN, with Löwdin's projections of the states", "program": "our DFT code", "known_error": "In our tests on 61 crystals, our DFT code and VASP agreed within 0.05 eV on a centre and 1 point on a share nine times in ten, but another choice of orbitals often changes a share by 10 to 60% of itself, and typically moves a centre by 0.1 eV, or by 0.3 for an early metal's d and 0.7 for a metal's p."}, "notes": ["Our DFT code projects the states on free atoms' orbitals, made orthogonal by Löwdin's method, and our own script averages over energy, so counts and shares are approximate.", "A shell's centre is the mean energy of the middle 80% of its filled states, over all its element's atoms, and its marks are the means around their 10% and 90% points. Its count includes its share of the bonds, so a formally empty shell has one too.", "Energies are from the Fermi level, and states are counted down to −12 eV, or −17 for Y 4d, Ga 4s and Ga 4p. A shell may have gaps between its marks, so its centre is a mean and needn't be a level. Weight in a distant band can pull a mark far out, and the centre too.", "Densities of states are of both spins, and are converged to about 5%, except beside narrow peaks and in dips. Those at the Fermi level are averaged over about 0.1 eV, so beside a steep edge they take in its tail.", "The rest of the states lies in shells that aren't named, such as most elements' outer s, or in no orbital, as between the atoms. Most metals' empty p shells aren't projected on, so their neighbours' counts and shares take in part of that weight.", "The d shell of Y is wide enough to take in part of the neighbours' states, so its weight in the filled states and at the Fermi level can be too high.", "These states are calculated without spin–orbit coupling, which would split Au 5d."], "caution": "The crystal's structure or ground state is in some doubt; see the notes after the results.", "structure": {"cell": {"a": 10.425, "b": 4.439, "c": 7.218, "beta": 133.01}, "sites": [["Y", "2a", 0, 0, 0], ["Y", "2a", 0.0718, 0, 0.5785], ["Au", "2a", 0.3665, 0, 0.5767], ["Ga", "2a", 0.3714, 0, 0.1712], ["Ga", "2a", 0.6942, 0, 0.3958], ["Ga", "2a", 0.6983, 0, 0.9921]], "relaxed_in": "r²SCAN", "starting_structure": "a calculated one from the Alexandria database"}, "values": {"filled_shells": {"Y 4d": {"electrons_per_atom": 2.1, "centre_eV": -2.48, "lower_mark_eV": -7.0, "upper_mark_eV": -0.3}, "Au 5d": {"electrons_per_atom": 9.5, "centre_eV": -5.32, "lower_mark_eV": -6.2, "upper_mark_eV": -4.2}, "Ga 4s": {"electrons_per_atom": 1.1, "centre_eV": -6.97, "lower_mark_eV": -9.3, "upper_mark_eV": -2.7}, "Ga 4p": {"electrons_per_atom": 2.4, "centre_eV": -3.02, "lower_mark_eV": -7.1, "upper_mark_eV": -0.7}}, "states_at_the_fermi_level_per_eV_per_atom": 0.45, "mean_states_per_eV_per_atom_in_ranges_from_the_fermi_level": {"−1.5 to 0 eV": 0.45, "−0.3 to 0 eV": 0.43, "0 to 0.3 eV": 0.41, "0 to 1.5 eV": 0.44}, "shares_at_the_fermi_level_percent": {"Y 4d": 62, "Ga 4p": 26, "Au 5d": 3, "Ga 4s": 3, "the rest": 6}, "states_at_the_fermi_level_per_eV_per_atom_of_its_element": {"Y 4d": 0.83, "Au 5d": 0.093, "Ga 4s": 0.026, "Ga 4p": 0.23}}, "ground_state": {"method": "r²SCAN", "program": "our DFT code", "energy_above_hull_meV_per_atom": 40, "magnetic_order": "ferromagnetic", "kind_of_order_is_decided_in_this_method": false}, "notes_on_the_results": {"notes": ["Within 1.5 eV of the Fermi level the density of states, per eV and atom and averaged over about 0.1 eV, is highest (0.52) at −1.10 eV. Within 1.5 eV of the Fermi level it is lowest (0.37) at +0.70 eV.", "The remaining notes are on the crystal's structure and ground state.", "Another structure of this formula, one built by analogy with a form of Y₂AgGa₃, in space group P3m1, lies 11 meV per atom below the crystal.", "The magnetic order is undecided, since the lowest states are too close to rank with confidence. DFT often gives a metal weak moments that the real one lacks, so this one's may not be real."]}, "run_times": {"this_property": ["Our DFT code, r²SCAN single point with density of states (6 atoms, 9×9×9 k-mesh, 17×17×17 k-mesh for the density of states, spin-polarised): 3.2 min on 16 vCPUs (AMD EPYC)."]}}